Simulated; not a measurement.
{"formula": "KCaNpBr6", "space_group": "P-31c", "property": "band gap", "method": {"name": "HSE06, without phonons or spin–orbit coupling", "program": "dft", "known_error": "We have no test on such magnets, and in our tests on four magnetic dioxides of actinides HSE06 missed the measured gap by 0.3 eV on average."}, "notes": ["Whether the gap is direct is judged in the zone of the magnetic cell, which is twice as large as the crystal's primitive cell and folds its bands.", "Spin–orbit coupling, which is left out, splits a partly filled f shell, and may change this gap markedly.", "The remaining notes are on the crystal's structure and ground state.", "A partly filled 5f shell has several states in r²SCAN, and a calculation can end in one that is up to 0.1 eV per atom above the lowest, with another gap and another ranking of the magnetic orders.", "The ground state's moments on neptunium are the spins alone, without the orbital moments that spin–orbit coupling brings. The real moments on neptunium, and their order, may be quite different, or they may vanish.", "r²SCAN puts the filled 5f levels of neptunium too high and the empty ones too low, so the real gap may be much wider than r²SCAN's, as it was by 1.5 to 2 eV in our tests of three dioxides.", "r²SCAN+rVV10 can choose the wrong magnetic order, or give one to a crystal that really has none."], "caution": "Some of these results are doubtful; see the notes after them.", "structure": {"cell": {"a": 7.481, "c": 13.536}, "sites": [["K", "2b", 0, 0, 0], ["Ca", "2c", "1/3", "2/3", 0.25], ["Np", "2d", "2/3", "1/3", 0.25], ["Br", "12i", -0.0017, 0.3643, 0.6292]], "relaxed_in": "r²SCAN+rVV10", "starting_structure": "a calculated one from the Alexandria database"}, "values": {"band_gap_eV": 3.85, "gap_type": "direct", "least_direct_gap_eV": 3.85, "band_gap_with_spin_orbit_eV": null}, "ground_state": {"method": "r²SCAN+rVV10", "program": "dft", "energy_above_hull_meV_per_atom": 45, "band_gap_eV": 1.95, "band_gap_with_spin_orbit_eV": 1.87, "magnetic_order": "antiferromagnetic"}, "notes_on_the_results": {"notes": ["HSE06's state is the lower of two that were found with the d or f orbitals filled differently, by 6 meV per atom.", "HSE06 with spin–orbit coupling isn't set up here for magnets. The change that the coupling makes in r²SCAN+rVV10 would leave a gap of 3.77 eV, but what it does to this partly filled shell there needn't hold in HSE06.", "The remaining notes are on the crystal's structure and ground state.", "In its magnetic order, a distortion strains the crystal by up to 0.6% and shifts atoms by up to 0.03 Å, which is averaged out in the structure that is given."]}, "run_times": {"this_property": ["HSE06 single point with band energies, 2 runs (36 atoms, 4 k-points, bands at 6 k-points, spin-polarised): 26 min each on 32 vCPUs (Intel Xeon).", "PBEsol+U single point, 2 runs (36 atoms, 2 k-points, spin-polarised): 37 s to 1.8 min each on 4 vCPUs (Intel Xeon).", "PBEsol+U single point (36 atoms, 2 k-points, spin-polarised): 1.8 min on 16 vCPUs (Intel Xeon).", "PBEsol+U search for the lowest filling of the orbitals (36 atoms, 2 k-points, spin-polarised, light settings): 3.5 min on 4 vCPUs (Intel Xeon).", "Together these used 29 vCPU-hours."]}}